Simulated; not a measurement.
{"formula": "Mg2CuZn", "space_group": "Cmcm", "property": "Bader charges", "method": {"name": "r²SCAN, with Bader's analysis of the density", "program": "our DFT code", "known_error": "In our tests on over 100 crystals, our DFT code's and VASP's mean charges of an element differed by 0.01 e in the median, and by about 0.3 e at most, in perchlorates, where our DFT code's match a calculation with all the electrons."}, "notes": ["A Bader charge is not an oxidation state: in a salt it's usually smaller, and in an alloy it also counts how the atoms share the space.", "Our own script averages the atoms' charges, and gives any maximum of the density on a bond between two like atoms of a non-metal or metalloid to those atoms.", "Electrons between the atoms, as in an electride, count as an atom's unless the density has a maximum there."], "caution": "The crystal's structure or ground state is in some doubt; see the notes after the results.", "values": {"mean_charges_e": {"Mg": 1.5, "Cu": -1.0, "Zn": -2.0}, "mean_basin_volumes_Å3": {"Mg": 6.8, "Cu": 22.0, "Zn": 30.9}}, "structure": {"cell": {"a": 8.133, "b": 6.61, "c": 4.95}, "sites": [["Mg", "8g", 0.1883, 0.3428, 0.25], ["Cu", "4a", 0, 0, 0], ["Zn", "4c", 0, 0.6803, 0.25]], "relaxed_in": "r²SCAN", "starting_structure": "a calculated one from the Alexandria database"}, "ground_state": {"method": "r²SCAN", "program": "our DFT code", "energy_above_hull_meV_per_atom": 66, "magnetic_order": "none"}, "notes_on_the_results": {"notes": ["The remaining notes are on the crystal's structure and ground state.", "Another structure of this formula, one from Alexandria in space group Cmcm too but with its atoms arranged differently, lies 43 meV per atom below the crystal."]}, "run_times": {"this_property": ["Our DFT code, r²SCAN single point with Bader charges (8 atoms, 640 k-points): 40 s on 4 vCPUs (Intel Xeon)."]}}